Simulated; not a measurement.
{"formula": "Li6Sn4O11", "space_group": "P-1", "property": "Bader charges", "method": {"name": "r²SCAN, with Bader's analysis of the density", "program": "our DFT code", "known_error": "In our tests on over 100 crystals, our DFT code's and VASP's mean charges of an element differed by 0.01 e in the median, and by about 0.3 e at most, in perchlorates, where our DFT code's match a calculation with all the electrons."}, "notes": ["Sites are numbered by element in the order of the structure's list, and are given only where an element's atoms differ by 0.05 e or more.", "A Bader charge is not an oxidation state: in a salt it's usually smaller, and in an alloy it also counts how the atoms share the space.", "Our own script averages the atoms' charges, and gives any maximum of the density on a bond between two like atoms of a non-metal or metalloid to those atoms.", "The values leave out spin–orbit coupling.", "The remaining notes are on the crystal's structure and ground state.", "The gap in r²SCAN is typically 20 to 30% too narrow, by our tests."], "structure": {"cell": {"a": 5.261, "b": 5.491, "c": 7.917, "alpha": 98.79, "beta": 90.28, "gamma": 94.73}, "sites": [["Li", "2i", 0.0867, 0.2797, 0.5819], ["Li", "2i", 0.1654, 0.8528, 0.7371], ["Li", "2i", 0.187, 0.346, 0.9491], ["Sn", "2i", 0.3048, 0.9097, 0.1377], ["Sn", "2i", 0.4037, 0.4633, 0.3164], ["O", "1a", 0, 0, 0], ["O", "2i", 0.1189, 0.5831, 0.176], ["O", "2i", 0.1838, 0.1376, 0.3421], ["O", "2i", 0.277, 0.6045, 0.5521], ["O", "2i", 0.3916, 0.226, 0.7507], ["O", "2i", 0.4654, 0.7722, 0.8993]], "relaxed_in": "r²SCAN", "starting_structure": "a calculated one from the Open Quantum Materials Database"}, "values": {"mean_charges_e": {"Li": 0.9, "Sn": 2.53, "O": -1.41}, "charges_of_unlike_sites_e": {"O1": -1.46, "O2": -1.41, "O3": -1.4, "O4": -1.41, "O5": -1.41, "O6": -1.4}, "mean_basin_volumes_Å3": {"Li": 3.2, "Sn": 9.9, "O": 15.1}}, "ground_state": {"method": "r²SCAN", "program": "our DFT code", "energy_above_hull_meV_per_atom": 41, "magnetic_order": "none"}, "notes_on_the_results": {"notes": ["The remaining notes are on the crystal's structure and ground state.", "The crystal's relaxation began in space group P1 with 21 atoms in the primitive cell, and ended within 0.03 Å of the higher symmetry of space group P-1."]}, "run_times": {"this_property": ["Our DFT code, r²SCAN single point with Bader charges (21 atoms, 192 k-points): 43 s on 16 vCPUs (Intel Xeon)."]}}